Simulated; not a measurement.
{"formula": "MnF3·3H2O", "space_group": "P2_1/c", "property": "refractive index and optical absorption", "method": {"name": "r²SCAN+U+rVV10 by independent particles, moved to HSE06's gap, without excitons, local fields, phonons or spin–orbit coupling", "program": "dft", "known_error": "We have no test on magnets, and in our tests on 54 other crystals with direct gaps over 1.2 eV, it missed the refractive index measured below the gap by 3% on average."}, "notes": ["The onsets share the error of HSE06's gap. In our tests on 44 magnetic insulators of 3d metals, HSE06 missed the measured gap, mostly an edge of absorption, by 0.7 eV on average, and was usually too wide.", "Coordinates of k are in the reciprocal axes of the conventional cell.", "The remaining notes are on the crystal's structure and ground state.", "In our tests on oxides, the gap in r²SCAN with a U missed measured ones by 0.5 eV on average, and was about as often too wide as too narrow.", "r²SCAN+U+rVV10 can choose the wrong magnetic order, or give one to a crystal that really has none."], "caution": "Some of these results are doubtful; see the notes after them.", "structure": {"cell": {"a": 6.329, "b": 9.332, "c": 8.475, "beta": 99.73}, "sites": [["Mn", "2a", 0, 0, 0], ["Mn", "2d", 0.5, 0, 0.5], ["O", "4e", 0.0629, 0.0623, 0.7709], ["O", "4e", 0.2721, 0.6151, 0.5345], ["O", "4e", 0.3386, 0.1875, 0.3937], ["H", "4e", 0.0455, 0.5753, 0.8254], ["H", "4e", 0.2019, 0.046, 0.7384], ["H", "4e", 0.2631, 0.7195, 0.5162], ["H", "4e", 0.2596, 0.1844, 0.2848], ["H", "4e", 0.2565, 0.246, 0.4569], ["H", "4e", 0.378, 0.5976, 0.6319], ["F", "4e", 0.1478, 0.1555, 0.0884], ["F", "4e", 0.2429, 0.6061, 0.9758], ["F", "4e", 0.4582, 0.056, 0.702]], "relaxed_in": "r²SCAN+U+rVV10 (U = 1.7 eV on Mn)", "starting_structure": "a measured one from the Crystallography Open Database"}, "values": {"refractive_index_at_long_wavelengths": 1.47, "electronic_permittivity": 2.15, "refractive_index_at_589_nm": 1.48, "refractive_index_at_589_nm_by_polarisation": {"at 40° from a": 1.46, "along b": 1.47, "at 49° from c": 1.51}, "birefringence_at_long_wavelengths": 0.043, "birefringence_at_589_nm": 0.05, "abbe_number": 40, "onset_of_direct_absorption_at_1_per_μm_eV": 3.42, "onset_above_band_gap_eV": 0.0, "onset_of_direct_absorption_at_10_per_μm_eV": 6.83, "direct_absorption_at_589_nm_per_μm": 0, "efficiency_of_an_ideal_solar_cell_0.5_μm_thick_by_direct_absorption_percent": 0.8}, "ground_state": {"method": "r²SCAN+U+rVV10", "program": "dft", "energy_above_hull_meV_per_atom": 0, "magnetic_order": "ferromagnetic", "kind_of_order_is_decided_in_this_method": false}, "notes_on_the_results": {"notes": ["Every transition is moved up by 1.76 eV, which makes the least direct gap 3.42 eV, as in HSE06. That is also its band gap.", "The transition across r²SCAN+U+rVV10's least direct gap, at the zone-boundary point k = (0.5, 0, 0), is weak: its Kane energy 2|p|²/m is 0.03 eV, as a mean over polarisations. That is summed over the 2 transitions within about 0.03 eV of the lowest. No transition at that point up to 3.0 eV higher has a mean Kane energy of 1 eV.", "Some polarisation reaches 1 per μm at 3.42 eV, and each has done so by 4.15 eV. But they don't all reach it at once until 5.32 eV.", "Up to 10 eV, the mean ε₂, smoothed by 0.1 eV, has 5 peaks, of which the lowest in energy and the most prominent are 0.17 at 4.2 eV, 0.55 at 6.9 eV, 2.3 at 8.0 eV and 1.6 at 8.9 eV.", "The shift exceeds the gap that it corrects, so the strength of the absorption near the edge is uncertain. Where that absorption is strong, the index is uncertain too, even at long wavelengths. In a magnet one shift for all transitions is crude, and those within an ion's own shell, which colour many such crystals, are missing.", "The remaining notes are on the crystal's structure and ground state.", "The magnetic order is undecided, since the lowest states are too close to rank with confidence."]}, "run_times": {"this_property": ["HSE06 single point with band energies (52 atoms, 20 k-points, bands at 6 k-points, spin-polarised): 77 s on 16 vCPUs (AMD EPYC).", "r²SCAN+U+rVV10 single point with independent-particle optics (52 atoms, 80 k-points, 270 bands, k·p interpolation between the k-points, spin-polarised): 3.7 min on 16 vCPUs (Intel Xeon).", "r²SCAN+U+rVV10 single point with independent-particle optics (52 atoms, 80 k-points, 1 k-point for the optics, 87 empty bands, spin-polarised): 65 s on 16 vCPUs (AMD EPYC).", "Together these used 97 vCPU-minutes."]}}